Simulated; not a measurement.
{"material": "amorphous Sb₄₇Se₅₃", "nominal_atomic_percent": {"Sb": 47.0, "Se": 53.0}, "how_its_cells_were_made": "A learned potential (a NEP) cooled 6 melts of about 100 atoms (starting temperature 1200 K) at 0.7 K/ps, under 0.3 GPa, and another, PET-MAD, annealed them. VASP, in r²SCAN+rVV10 without spin, then relaxed each glass's atoms and volume at 0 K. The melts were cooled under a load, which was chosen to bring six trial glasses near their measured densities. So fast a quench leaves more disorder than a real glass has, and the composition may really crystallise or unmix.", "remarks": ["Some of these results are doubtful; see the notes after them."], "cell": "Number 2 of 5. One cell's values scatter about the glass's.", "atoms_in_the_cell": {"Sb": 48, "Se": 54}, "structure": {"method": "A learned potential's quench, last relaxed in r²SCAN+rVV10 by our DFT code.", "cubic_cell_side_angstrom": 14.664, "positions_angstrom": {"Sb": [[1.34, 7.04, 2.05], [7.16, 9.62, 10.32], [4.51, 8.46, 10.36], [3.32, 5.83, 13.08], [4.15, 10.02, 12.81], [5.89, 6.34, 11.77], [4.82, 14.42, 13.88], [6.43, 2.94, 11.96], [4.35, 2.08, 0.87], [13.4, 12.36, 10.05], [6.37, 5.93, 7.28], [9.69, 6.84, 13.39], [10.02, 6.84, 7.35], [12.51, 9.19, 0.25], [7.72, 12.83, 9.02], [12.96, 4.13, 11.63], [10.14, 1.38, 10.73], [1.42, 5.0, 9.65], [12.07, 5.97, 1.91], [1.3, 10.75, 12.8], [3.49, 8.59, 4.11], [11.45, 0.27, 7.41], [13.12, 8.16, 10.98], [6.63, 12.77, 1.76], [12.51, 11.28, 4.59], [10.72, 1.85, 14.45], [4.45, 1.88, 8.81], [10.24, 3.08, 4.26], [14.31, 0.19, 11.41], [2.1, 12.68, 1.89], [6.11, 9.3, 3.28], [12.99, 13.33, 1.12], [1.7, 11.66, 6.17], [13.67, 3.55, 1.91], [7.17, 3.21, 6.37], [4.24, 0.5, 4.84], [8.44, 14.38, 4.61], [2.85, 13.26, 9.94], [3.2, 4.92, 2.32], [9.89, 10.71, 12.09], [0.33, 1.14, 6.1], [7.68, 0.31, 14.19], [3.22, 9.3, 6.89], [1.82, 4.38, 5.0], [6.05, 6.76, 1.95], [10.55, 9.72, 7.63], [13.78, 7.85, 6.18], [8.71, 6.6, 3.17]], "Se": [[1.49, 7.38, 7.22], [13.02, 5.96, 9.57], [7.52, 0.53, 11.63], [5.79, 1.56, 3.0], [11.59, 11.35, 2.14], [4.86, 6.25, 4.4], [9.8, 5.13, 0.84], [13.38, 13.19, 7.61], [14.57, 9.6, 4.38], [9.89, 8.92, 0.26], [14.54, 5.87, 3.91], [1.49, 13.33, 12.89], [8.29, 12.47, 14.45], [12.54, 0.89, 5.14], [8.13, 11.96, 3.66], [10.16, 12.41, 10.07], [11.21, 0.32, 1.96], [7.89, 4.18, 3.62], [4.07, 4.35, 9.58], [5.24, 10.66, 1.28], [12.39, 11.02, 13.03], [10.83, 9.33, 5.0], [7.08, 7.69, 13.68], [3.27, 11.66, 4.03], [9.8, 3.12, 6.84], [0.87, 3.54, 11.71], [1.87, 7.03, 11.29], [12.66, 2.18, 9.88], [12.81, 6.93, 13.38], [3.63, 13.02, 7.41], [7.96, 7.44, 5.77], [6.33, 11.98, 11.07], [4.1, 1.59, 12.15], [6.41, 3.41, 14.58], [7.04, 2.25, 8.87], [13.16, 9.52, 8.13], [11.05, 14.59, 12.72], [9.71, 3.5, 12.08], [14.65, 13.49, 3.19], [1.4, 2.09, 3.84], [3.48, 8.04, 14.43], [9.84, 13.09, 6.39], [4.11, 2.72, 6.32], [1.14, 11.28, 9.7], [11.36, 5.38, 4.39], [0.99, 4.7, 0.6], [1.06, 10.59, 0.84], [13.28, 2.41, 14.21], [1.33, 0.61, 9.45], [0.05, 3.5, 7.0], [7.32, 10.53, 7.86], [6.33, 14.19, 6.08], [10.54, 8.52, 10.71], [8.2, 6.32, 9.16]]}}, "density": {"method": "The volume that VASP's r²SCAN+rVV10 gave after the learned potential's quench.", "known_error": "It was about 4% under the measured density in 32 chalcogenide glasses and films.", "g_per_cm3": 5.32}, "thermal_conductivity": {"method": "Calculated by the harmonic theory of Allen and Feldman, in r²SCAN+rVV10 without spin, by our plane-wave PAW DFT code. That relaxed the cell's atoms again at its volume, to 0.003 eV/Å, and found its force constants by perturbation theory, at 300 eV and Γ. They were interpolated to 4×4×4 wavevectors, with the long-ranged forces of the Born charges. A mode's diffusivity sums its couplings to the others by the heat flux, and we gave that sum's delta function a Gaussian's standard deviation of 0.32 meV, which is four spacings of the lower half of the modes. The modes have Bose–Einstein statistics, and the structure is frozen at every temperature. Anharmonicity, the long free paths of sound waves, any electrons' heat and a film's interfaces are left out.", "known_error": "It usually reads low, and it failed its check on changes. For about 35 chalcogenide glasses and films at room temperature, it gave a median of about 0.75 of the measured value, and 0.6 to 1.15 for eight in ten. Most bulk selenides read about 0.7, as did Ge₂Sb₂Te₅, the best-measured film, while one laboratory's films and two Te-rich glasses mostly read high. It followed the changes among bulk Ge–Ga–Se glasses, but among like tellurides it did worse than assuming none. Other temperatures are unchecked, and many such glasses soften or crystallise below 600 K.", "cautions": ["Some of these results are doubtful; see the notes after them."], "at_300_k_w_per_m_k": 0.17, "along_x_y_and_z_at_300_k_w_per_m_k": [0.178, 0.15, 0.181], "by_temperature_w_per_m_k": {"100 K": 0.153, "150 K": 0.163, "200 K": 0.167, "250 K": 0.169, "300 K": 0.17, "400 K": 0.171, "500 K": 0.171, "600 K": 0.171}, "notes_on_the_results": {"cautions": ["In this cell, some interpolated modes away from Γ are imaginary, and are left out."]}}, "dielectric_response": {"method": "Perturbation theory in r²SCAN+rVV10 by our DFT code, on one shifted k-point, with the ions' part from the harmonic modes at Γ. One soft mode can dominate that part in a cell.", "known_error": "These weren't checked against measurements, and defect levels in a quenched cell's gap can inflate them. In 99 chalcogenide cells the electronic constant was a median 6% above that of a method in VASP, and the static one 9%. In this cell, the program warned that the k-points may be too few for this response.", "electronic_dielectric_constant": 11.8, "static_dielectric_constant": 34.3, "mean_born_charges_e": {"Sb": 2.48, "Se": -2.21}}, "notes_on_the_results": {"remarks": ["1 of the 6 melts ended with crystallites or stacked layers, and is left out."]}, "run_times": ["r²SCAN+rVV10 relaxation, perturbation theory with a field and Allen–Feldman sums in our DFT code (102 atoms): 1,188 s on 16 vCPUs (AMD EPYC)."]}